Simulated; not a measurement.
{"formula": "YAlSi", "space_group": "Cmcm", "property": "Seebeck coefficient against doping and temperature", "of": {"carriers": "electrons"}, "method": {"name": "Boltzmann equation at a constant relaxation time, on r²SCAN's bands with spin–orbit coupling", "program": "The DFT code and BoltzTraP2 26.3.1", "known_error": "In our tests on six undoped semimetals at 300 K, it had the wrong sign in four, and missed the measured coefficients by 9 to 177 μV/K. In later tests with the DFT code on ScAs and WSi₂, whose bands overlap by over 1 eV, it had the right signs, and missed their small coefficients by up to 7 μV/K. Our only test on a doped crystal whose bands overlap by over 0.1 eV in r²SCAN was Cu₃SbSe₄, which is really a semiconductor, and there it missed measured coefficients by up to 340 μV/K."}, "notes": ["Each mass is that of one parabolic band with as many electrons and the same conductivity or Seebeck coefficient. Those are of the electrons alone, and count the undoped crystal's own among them.", "The values without an axis are for grains of all orientations side by side.", "While one sign of carrier conducts, the coefficient depends on how the relaxation time changes with energy, and not on its length. The second set of values has scattering in proportion to the density of states, which in doped crystals missed measurements by more, nearly always falling short, and sometimes had the wrong sign. Among undoped semimetals it had the measured sign in CoSi, NbP, NbAs, TaAs and ScAs, but on r²SCAN's bands not in Fe₂VAl.", "Doping only moves the Fermi level in the static crystal's bands, which is crude at 10²¹ per cm³. Phonon drag and polarons are left out, and whether the crystal can be so doped or so heated isn't calculated."], "caution": "Some of these results are doubtful; see the notes after them.", "structure": {"cell": {"a": 3.986, "b": 10.328, "c": 5.709}, "sites": [["Y", "4c", 0, 0.3052, 0.25], ["Al", "4a", 0, 0, 0], ["Si", "4c", 0, 0.5985, 0.25]], "relaxed_in": "r²SCAN", "starting_structure": "a measured one from the Crystallography Open Database"}, "values": {"net_doping_per_cm3": [1e+18, 1e+19, 1e+20, 1e+21], "seebeck_coefficient_microvolt_per_K": {"300 K": [4, 4, 5, 5], "600 K": [7, 7, 8, 8], "900 K": [9, 9, 9, 10]}, "seebeck_coefficient_with_scattering_by_density_of_states_microvolt_per_K": {"300 K": [5, 5, 5, 1], "600 K": [3, 3, 3, -1], "900 K": [-1, -1, -1, -3]}, "seebeck_coefficient_by_axis_microvolt_per_K": {"a": {"300 K": [8, 8, 8, 9], "600 K": [14, 14, 14, 15], "900 K": [18, 18, 18, 19]}, "b": {"300 K": [3, 3, 3, 4], "600 K": [5, 5, 5, 8], "900 K": [7, 7, 7, 11]}, "c": {"300 K": [0, 0, 0, 0], "600 K": [0, 0, 0, 0], "900 K": [0, 0, 0, -1]}}, "conductivity_over_relaxation_time_1e18_per_ohm_m_s": {"300 K": [370, 370, 370, 350], "600 K": [370, 370, 370, 350], "900 K": [370, 370, 360, 350]}, "conductivity_over_relaxation_time_by_axis_1e18_per_ohm_m_s": {"a": {"300 K": [510, 510, 500, 460], "600 K": [500, 500, 500, 470], "900 K": [500, 500, 500, 470]}, "b": {"300 K": [200, 200, 200, 200], "600 K": [200, 200, 200, 190], "900 K": [200, 200, 200, 190]}, "c": {"300 K": [400, 400, 400, 400], "600 K": [400, 400, 400, 400], "900 K": [400, 400, 400, 400]}}, "undoped_seebeck_coefficient_microvolt_per_K": {"300 K": 4, "600 K": 7, "900 K": 9}, "undoped_seebeck_coefficient_with_scattering_by_density_of_states_microvolt_per_K": {"300 K": 5, "600 K": 3, "900 K": -1}, "undoped_seebeck_coefficient_by_axis_microvolt_per_K": {"a": {"300 K": 8, "600 K": 14, "900 K": 18}, "b": {"300 K": 3, "600 K": 5, "900 K": 7}, "c": {"300 K": 0, "600 K": 0, "900 K": 0}}, "undoped_conductivity_over_relaxation_time_1e18_per_ohm_m_s": {"300 K": 370, "600 K": 370, "900 K": 370}, "undoped_conductivity_over_relaxation_time_by_axis_1e18_per_ohm_m_s": {"a": {"300 K": 510, "600 K": 500, "900 K": 500}, "b": {"300 K": 200, "600 K": 200, "900 K": 200}, "c": {"300 K": 400, "600 K": 400, "900 K": 400}}, "undoped_carriers_of_each_sign_per_cm3": {"300 K": 3.3e+21, "600 K": 3.3e+21, "900 K": 3.3e+21}, "fermi_level_above_the_conduction_band_bottom_eV": {"300 K": [0.84, 0.84, 0.85, 0.91], "600 K": [0.84, 0.84, 0.85, 0.91], "900 K": [0.84, 0.84, 0.85, 0.92]}, "conductivity_mass_in_electron_masses": {"300 K": [0.49, 0.49, 0.49, 0.52], "600 K": [0.49, 0.49, 0.49, 0.52], "900 K": [0.49, 0.49, 0.5, 0.52]}, "seebeck_mass_in_electron_masses": {"300 K": [0.43, 0.43, 0.43, 0.43], "600 K": [0.44, 0.44, 0.44, 0.45], "900 K": [0.46, 0.46, 0.46, 0.45]}, "overlap_of_these_bands_eV": 1.7}, "ground_state": {"method": "r²SCAN", "program": "dft", "energy_above_hull_meV_per_atom": 0, "magnetic_order": "none"}, "notes_on_the_results": {"notes": ["The undoped crystal's own electrons and holes change the coefficient by 10 μV/K or more up to 10²¹ per cm³ at 300 K, up to 10²¹ at 600 K and up to 10²¹ at 900 K, and the second set's often at heavier doping and lower temperature too. Those values, of which some even have their sign reversed, hang on the overlap, and on giving electrons and holes the same relaxation time. r²SCAN can close a real gap.", "The bands have an overlap of 1.70 eV, against an overlap of 1.56 eV without spin–orbit coupling. A narrow gap or an overlap can change much with the method, and these results with it.", "Within 0.3 eV of their bottom, the conduction bands have minima at a point near k = (0.43, 0.03, 0.17) (4 valleys). Here k is in the reciprocal axes of the conventional cell. Valleys with a barrier of under 15 meV between them count as one.", "BoltzTraP2 interpolated the bands from 848 k-points that symmetry leaves distinct, and misses further points in and around the overlap by about 12 meV.", "If the real crystal has a gap, even HSE06 may leave it too narrow or closed, since the structure was relaxed without one, which can move the bonds that set it.", "The undoped values hang on the overlap, and the coefficient above all on the assumption that electrons and holes have the same relaxation time. At 900 K the two sets disagree even in its sign, so the bands alone don't settle it.", "No doping that was calculated gives the coefficient the carriers' own sign, so they have no power factor."]}, "run_times": {"this_property": ["r²SCAN+SOC single point with band energies, 4 runs (6 atoms, 480 k-points): from 10 s (bands at 70 k-points) to 23 s (bands at 283 k-points) on 16 vCPUs (AMD EPYC), summing to 71 s.", "BoltzTraP2, band interpolation and Boltzmann transport (6 atoms, 10 bands, 848 irreducible k-points): 33 s on 4 vCPUs (Intel Xeon).", "BoltzTraP2, band interpolation and search for valleys (6 atoms, 10 bands, 848 irreducible k-points): 27 s on 4 vCPUs (Intel Xeon).", "Together these used 23 vCPU-minutes."]}}